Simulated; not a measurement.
{"formula": "AgZn2GaO4", "space_group": "I-42m", "property": "point defect", "of": {"defect": "Mg on Ga's site"}, "method": {"name": "r²SCAN supercell at one k-point, searched from several starting structures in PBEsol, relaxed in VASP, given its energies by single points in our DFT code, corrected for its size, and set against HSE06's band edges", "program": "VASP 6.6.1 for the supercells' structures, with our DFT code for their energies, our DFT code for the band edges and the permittivity, and pydefect 0.10.1 for the correction", "known_error": "Twenty-four acceptors' levels were 0.26 eV from measured ones on average, and mostly too deep, and localised holes were up to 0.8 eV too deep; formation energies were 0.5 eV off for Schottky and Frenkel pairs, nearly all in halides, and a like calculation of neutral oxygen vacancies was 0.8 eV off. All those tests but the oxygen vacancies' had VASP's energies for the supercells, and not our DFT code's. The cells weren't relaxed again in our DFT code, which would usually change the energies only slightly. A capture's relaxation and emission peak are more sensitive to that."}, "notes": ["Charges from +1 to −1 were calculated, in a supercell of 64 atoms whose images lie 9.7 Å apart. There, at one mean-value k-point, away from Γ, VASP relaxed ten defect structures with PBEsol, and then, with r²SCAN, the best at each charge that the defect held. A relaxation stops, often at its first step in the second functional, once it is predicted to gain under 4 meV more in the first or 8 meV in the second, and that gain is counted. One that runs out of steps may have up to 50 meV left. The size correction (after Kumagai and Oba) uses a static permittivity of 9.4 to 10.9 by axis.", "Only the nearest neighbours are listed, so longer bonds may be left out.", "The remaining notes are on the crystal's structure and ground state.", "r²SCAN puts Cu's and Ag's filled d levels too high, so such a compound's gap is typically 0.8 to 1.5 eV too narrow, and can close."], "caution": "Some of these results are doubtful; see the notes after them.", "values": {"host_band_gap_eV": 1.65, "stable_charges": [0, -1], "further_charges_may_be_stable": true, "transition_levels": [{"charges": "0/-1", "above_valence_band_eV": 0.9, "below_conduction_band_eV": 0.75, "kind": "hole localised at the defect"}], "formation_energy_with_fermi_level_at_valence_band_top_eV": {"0": 1.23, "-1": 2.12}, "formation_energy_with_fermi_level_in_mid_gap_eV": 1.23, "growth_for_these_energies": {"chemical_potentials_from_elements_at_0_K_eV": {"Mg": -5.38, "Ga": -4.55}, "in_equilibrium_with": ["the phases into which the crystal would decompose, in its place", "elemental Ag", "solid ZnO from the Materials Project", "solid AgGaO₂ from the Materials Project", "solid MgO from the Materials Project", "solid ZnGa₂O₄ from the Materials Project"]}, "unpaired_electrons": {"0": 1, "-1": 0}, "capture_of_a_carrier": {"charge_before": 0, "captures": "electron", "zero_phonon_line_eV": 0.75, "relaxation_energy_eV": 0.64, "mean_phonon_energy_meV": 53, "huang_rhys_factor": 12.0, "classical_barrier_to_nonradiative_capture_eV": 0.0, "emission_peak_if_radiative_eV": null, "emission_width_at_300_K_eV": null}}, "structure": {"cell": {"a": 4.84, "c": 8.588}, "sites": [["Ag", "2a", 0, 0, 0], ["Zn", "4d", 0, 0.5, 0.25], ["Ga", "2b", 0, 0, 0.5], ["O", "8i", 0.2091, 0.2091, 0.3637]], "relaxed_in": "r²SCAN", "starting_structure": "a calculated one from the Alexandria database"}, "ground_state": {"method": "r²SCAN", "program": "our DFT code", "energy_above_hull_meV_per_atom": 79, "magnetic_order": "none"}, "notes_on_the_results": {"notes": ["Aligned by the mean electrostatic potential, HSE06's valence-band top lies 0.85 eV below r²SCAN's, and its conduction-band bottom 0.36 eV above r²SCAN's, whose gap is 0.44 eV with the supercell's settings. Unless it is said below, a deep level stays put while those edges move, so its depth changes by that edge's shift.", "The formation energies and levels are from single points in our DFT code with r²SCAN, at the same k-point, on the structures that VASP relaxed: the perfect cell's and the defect's at charges of +1 and −1, and also as the trapped hole distorts it. The elements' energies are our DFT code's too, as the chemical potentials are. The structures, the spins, the orbitals that decide which states count and the relaxation that follows a capture are VASP's. So are r²SCAN's own gap and band edges above, and the energy by which the perfect crystal traps a carrier, which therefore compares only roughly with the energies here.", "At the level (0/−1) the hole is localised on a single Ag (one with 4 O neighbours). Its energy is taken from the orbital that it empties, in the distorted cell with that orbital filled, since r²SCAN would spread it out, and moves with the valence-band top from r²SCAN to HSE06. It isn't known whether the defect can turn positive, since no starting structure put a second hole into the first one's distortion.", "At a charge of −1, it has 4 O at 1.93 Å, where Ga had 4 O at 1.85 Å. At a charge of 0 the defect has the localised hole. 59% of its orbital is on one Ag, with 20% in all on two O nearby. The Ag's 4 bonds to O, of 2.25 to 2.34 Å, shorten by between 0.05 and 0.14 Å.", "By these energies the crystal can't form from O₂ at 1000 K and 1 bar (−1.10 eV for O), so, of the growths that its competing phases allow, the one that needs the least of that gas is taken, whether or not it is the best. These energies put the crystal 79 meV per atom above its competing phases of other formulas, so it is taken as level with them, which narrows the chemical potentials' range or fixes them.", "At a charge of 0 the defect can capture an electron from the conduction-band bottom, which frees 0.75 eV. The atoms then move, by 3.1 amu^½ Å in mass-weighted distance, and give 0.64 eV to phonons, so the emission peaks at 0.11 eV. Of that relaxation, 0.20 eV is the correction for the cell's size, mostly for the ions' polarisation beyond it. The motion and its forces are only those within the cell. By the forces that set off that motion, the phonons' mean energy is 53 meV, and so the Huang–Rhys factor is 12. That makes the band 0.43 eV wide at half its height in the cold, and 0.49 eV at 300 K. The two states' parabolas cross 0.00 eV up, which is the classical barrier to capture without light. Any error in HSE06's gap passes into these energies. Stiff modes rule the phonons' mean energy, so the Huang–Rhys factor is a lower bound. By these energies so much of what the capture frees goes to phonons that it would hardly give light, so its peak and width are only for information. In our tests in GaN, this method's emission peaks were 0.15 to 0.9 eV too low.", "These further numbers aren't settled. A state at a charge of +1 isn't counted, since this method can't put a further, loosely held hole on the same footing as the trapped first one. If it is counted, then by r²SCAN's own states, at +1 and −1, without the trapped one, (+1/−1) lies 0.00 eV above the valence-band top. A carrier in a wide orbital is counted from its band edge there, and moves with it from r²SCAN to HSE06. The energy of so spread a hole depends on the cell. At its one k-point, the perfect crystal's highest filled level lies 0.04 eV below the valence-band top.", "By this method a hole also traps itself in the perfect crystal, by 0.47 eV, so no more than the rest of its depth binds it to the defect.", "No growth is in equilibrium with so unstable a crystal. Its own atoms' chemical potentials are on average 0.08 eV higher than those that are used, and one element's may be many times that, which would shift the formation energies, but not the levels."]}, "run_times": {"this_property": ["Our DFT code, r²SCAN single point, 5 runs: from 4 s (8 atoms, 5×5×5 k-mesh) to 41 s (64 atoms, 1 k-point, spin-polarised, charged cell) on 4 vCPUs, summing to 1.8 min.", "Our DFT code, HSE06 single point (8 atoms, 6×6×6 k-mesh): 22 s on 16 vCPUs (AMD EPYC).", "Our DFT code, r²SCAN single point with band energies (8 atoms, 6×6×6 k-mesh, bands at 4 k-points): 7 s on 4 vCPUs (AMD EPYC).", "Our DFT code, r²SCAN DFPT Γ-point phonons, permittivity and Born charges with their ground state (8 atoms, 432 k-points, 12×12×12 k-mesh for the density and further k-points of its own for the field's response): 2.1 min on 16 vCPUs (AMD EPYC).", "pydefect, finite-size charge corrections, 14 runs: 2 s each on 4 vCPUs, summing to 28 s.", "Our DFT code, r²SCAN single point with band energies (8 atoms, 6×6×6 k-mesh, bands at 18 k-points): 15 s on 4 vCPUs (Intel Xeon).", "Its runs, timed or not, include those on the perfect crystal, and any on an element, but not those behind its hull of competing phases."]}}